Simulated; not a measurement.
{"formula": "CsLa(SO4)2", "space_group": "P2_1/c", "property": "refractive index and optical absorption", "method": {"name": "r²SCAN by independent particles, moved to HSE06's gap, without excitons, local fields, phonons or spin–orbit coupling", "program": "dft", "known_error": "In our tests on 54 crystals with direct gaps over 1.2 eV, it missed the refractive index measured below the gap by 3% on average, while Abbe numbers were about a quarter too high, and absorption near the edge was often only half the measured."}, "notes": ["r²SCAN misplaces the f levels of La, so the transitions from or to them are unreliable.", "The onsets share the error of HSE06's gap. In our tests on 19 crystals other than halides to which it gave over 6 eV, HSE06 missed the measured gap, mostly an edge of absorption, by 0.65 eV on average, and was usually too narrow.", "The remaining notes are on the crystal's structure and ground state.", "The gap in r²SCAN is typically 20 to 30% too narrow, by our tests."], "caution": "Some of these results are doubtful; see the notes after them.", "structure": {"cell": {"a": 7.975, "b": 5.522, "c": 18.755, "beta": 113.56}, "sites": [["Cs", "4e", 0.0221, 0.2309, 0.3849], ["La", "4e", 0.4944, 0.687, 0.3632], ["S", "4e", 0.2965, 0.2336, 0.2535], ["S", "4e", 0.3483, 0.7566, 0.5213], ["O", "4e", 0.215, 0.0552, 0.7766], ["O", "4e", 0.2222, 0.2113, 0.1679], ["O", "4e", 0.2394, 0.5625, 0.5374], ["O", "4e", 0.264, 0.0095, 0.2886], ["O", "4e", 0.3, 0.7208, 0.9369], ["O", "4e", 0.3112, 0.5083, 0.0506], ["O", "4e", 0.457, 0.1882, 0.9369], ["O", "4e", 0.4981, 0.2185, 0.7809]], "relaxed_in": "r²SCAN", "starting_structure": "a measured one from the Crystallography Open Database"}, "values": {"refractive_index_at_long_wavelengths": 1.61, "electronic_permittivity": 2.58, "refractive_index_at_589_nm": 1.62, "refractive_index_at_589_nm_by_polarisation": {"perpendicular to the bc plane": 1.6, "along c": 1.62, "along b": 1.63}, "birefringence_at_long_wavelengths": 0.023, "birefringence_at_589_nm": 0.025, "abbe_number": 85, "onset_of_direct_absorption_at_1_per_μm_eV": 7.66, "onset_above_band_gap_eV": 0.04, "onset_of_direct_absorption_at_10_per_μm_eV": 7.83, "direct_absorption_at_589_nm_per_μm": 0, "efficiency_of_an_ideal_solar_cell_0.5_μm_thick_by_direct_absorption_percent": 0.0}, "ground_state": {"method": "r²SCAN", "program": "dft", "energy_above_hull_meV_per_atom": 0, "magnetic_order": "none"}, "notes_on_the_results": {"notes": ["Every transition is moved up by 2.35 eV, which makes the least direct gap 7.63 eV, as in HSE06. That is also its band gap, to within 0.02 eV.", "The transition across r²SCAN's least direct gap, at Γ, is weak: its Kane energy 2|p|²/m is 0.12 eV, as a mean over polarisations. Several states lie at each end, and the Kane energy is summed over those at one end. The first transition at that point whose mean Kane energy is 1 eV or more lies 1.94 eV higher.", "The polarisations' onsets lie close together: their spread, from where one reaches 1 per μm to where all do, is 0.03 eV.", "Up to 15 eV, the mean ε₂, smoothed by 0.1 eV, has peaks of 0.79 at 8.0 eV, 2.3 at 10.1 eV and 3.4 at 12.9 eV.", "Spin–orbit coupling, which is left out, narrows the band gap by 0.09 eV, and may move the onsets by as much."]}, "run_times": {"this_property": ["HSE06 single point with band energies (48 atoms, 8 k-points, bands at 8 k-points): 42 s on 32 vCPUs (AMD EPYC).", "r²SCAN single point with independent-particle optics (48 atoms, 24 k-points, 12-point k-mesh for the optics, 363 bands, k·p interpolation between the k-points): 47 s on 16 vCPUs (AMD EPYC).", "r²SCAN single point with independent-particle optics (48 atoms, 24 k-points, 1 k-point for the optics, 143 empty bands): 39 s on 16 vCPUs (AMD EPYC).", "Together these used 45 vCPU-minutes."]}}